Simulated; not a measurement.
{"formula": "Al2O3", "space_group": "R-3c", "property": "relaxed structure and ground state", "method": {"name": "BEEF-vdW", "program": "VASP 6.6.1", "in_general": "The crystal is relaxed with density functional theory in VASP, a plane-wave PAW code, using BEEF-vdW, a nonlocal van der Waals functional that was trained on molecules, solids and surfaces, with spin. DFT starts from a learned potential's guess (PET-MAD or PET-OMat) where that lies near the starting structure, and from the starting structure too where the guess goes far. A few collinear magnetic orders are tried wherever a moment survives, and the relaxation keeps the starting symmetry unless such an order lowers it. All this is at 0 K, for perfectly ordered crystals, without zero-point energy, spin–orbit coupling or a Hubbard U. VASP gives the energies, forces and stresses, and our own optimiser moves the atoms and the cell, with the stress corrected for the finite cutoff."}, "structure": {"cell": {"a": 4.813, "c": 13.124}, "sites": [["Al", "12c", 0, 0, 0.1476], ["O", "18e", 0.3063, 0, 0.25]], "relaxed_in": "BEEF-vdW", "starting_structure": "a measured one from the Crystallography Open Database", "before_relaxation": {"space_group": "R-3c", "cell": {"a": 4.758, "c": 12.99}, "sites": [["Al", "12c", 0, 0, 0.1477], ["O", "18e", 0.3062, 0, 0.25]]}}, "values": {"volume_Å3_per_atom": 8.78, "density_g_per_cm3": 3.86, "formation_energy_eV_per_atom": -3.021, "band_gap_eV": 6.04, "least_direct_gap_eV": 6.04, "magnetic_order": "none"}, "measured": ["Measured at 298 K: a = 4.758 Å and c = 12.990 Å (Schreyer et al., Journal of Applied Crystallography, 2014; COD 2300448). The relaxed volume is 3.4% larger. In the measured cell, the relaxed fractional coordinates put every atom within 0.01 Å of its measured place."], "notes_on_the_results": {"notes": ["Relaxed Al₂O₃: space group R-3c, 10 atoms in the primitive cell, 8.78 Å³ per atom, 3.86 g/cm³", "Neighbours: Al has 6 O (3 at 1.87 and 3 at 2.00 Å) [AlO₆ octahedron, angles 80 to 101°]. O has 4 Al (2 at 1.87 and 2 at 2.00 Å). The shortest Al–Al distance is 2.69 Å.", "Formation energy: −3.021 eV per atom, from fcc Al (space group Fm-3m) and O₂ molecules.", "Magnetism: no moments survive from a start with parallel spins.", "Band gap (BEEF-vdW): 6.04 eV, direct, at Γ."]}, "run_times": {"this_calculation": ["VASP, BEEF-vdW single point, 2 runs (10 atoms): 20 s (4×4×4 k-mesh, spin-polarised, light settings) and 25 s (6×6×6 k-mesh) on 16 vCPUs.", "The learned potential PET-OMat, finite-difference Hessian to precondition DFT's relaxation (10 atoms): 10 s on 4 vCPUs (AMD EPYC).", "VASP, BEEF-vdW relaxation (10 atoms, 4×4×4 k-mesh, 3 steps): 54 s on 16 vCPUs (AMD EPYC).", "VASP, BEEF-vdW single point with band energies (10 atoms, 100 k-points, bands at 104 k-points): 38 s on 16 vCPUs (AMD EPYC).", "Together these used 37 vCPU-minutes."]}}